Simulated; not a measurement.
{"subject": "A step of wet etching: the Sn–O bond of SnF₃–OSi(OH)₃, attacked in water by H₃O⁺ (hydrolysis), with 3 further water molecules", "context": "The cluster is a free molecule that stands for one site of a silicate of Sn, with no lattice to hold it. A metal starts with at most four neighbours here, fewer than it has in many solids, and so may react far more easily than its film. Its levels include its uptake of water, which is taken to be fast, so they aren't like for like with a nonmetal's. It can take up only the case's own few waters, which it shares with any second metal, so it may still have too few. The etchant is met in acid baths. Clusters and etchants are crossed systematically, so this needn't be a workable etch, and one step's rate isn't a film's etch rate.", "cluster_smiles": "O[Si](O)(O)[O:2][Sn:1]([F])([F])[F]", "etchant_smiles": "[OH3+:3]", "numbered_atoms": "1 is the centre, 2 leaves it, and 3 or an atom like it attacks. Protons on N, O, S and halogens are free to move, so the names are of the starting forms.", "total_charge": 1, "method": {"search": "A learned potential (OrbMol-v2), with a correction for the solvent that we fitted to DFT, searched at random for the complexes, intermediates and saddles, with protons passing directly or by way of the other molecules. It kept only paths on which the named etchant breaks the named bond, though a water may bind the centre too, and which leave the cluster's other bonds whole. So an attack by another of the molecules, on another bond or on a capping group may be faster. It also left out structures with a further bridge to a metal, which can be much lower. Most of that search ran on a quicker network that we taught to copy the potential, which then refined the lowest. A second search tried more of the waters on each metal, and other ways of sharing them and their protons, at the minima and saddles of the likelier paths, and a third did so again at those that then seemed to decide the barrier. DFT converged those that seemed clearly lower, and ωB97M-V chose among them. B3LYP-D4 binds each of a metal's ligands about 10 kJ/mol more weakly than ωB97M-V. That, and its liking for H₃O⁺, were then allowed for in choosing those forms, the paths and the side wells. All structures are closed shells, so no path by way of radicals, or of the solid's own electrons and holes, was searched.", "structures_and_vibrations": "B3LYP-D4 in PySCF, in a C-PCM continuum of water with SMD's radii (but at least 2 Å for metals), then converged the lowest candidates, followed each saddle downhill to both its ends by relaxations in short steps, and gave the vibrations, by differences of its forces. Its basis is def2-SVP on H to F, and def2-TZVP on heavier atoms without the main groups' f functions, with diffuse functions on N, chalcogens and halogens. Every structure, vibration and energy here is from DFT or beyond. ", "energies": "Final energies are single points by PySCF, in the def2-TZVPD basis with density fitting, in SMD's continuum of water at 25 °C, with SMD18's radii for Br and I and at least 2 Å for each metal. Elements past Kr have def2's scalar-relativistic core potentials, and there is no other relativity, no spin–orbit coupling and no counterpoise correction. The second continuum is C-PCM, with 1.2 times the van der Waals radii (1.32 Å for H, and at least 2.4 Å for metals) and no surface tensions. The values in a vacuum are on the same structures. There most ions with two or more negative charges don't bind their last electrons, which only the basis holds in. CCSD(T) is a composite estimate of its basis limit in a vacuum, with ωB97M-V's solvation energy added: Hartree–Fock in quadruple zeta, MP2's correlation extrapolated from triple and quadruple zeta (both by PySCF), and Psi4's DLPNO-CCSD(T) less its local MP2 in triple zeta, with its normal cut-offs, but for a tight one on pairs and looser ones on triples. The bases are jun-cc-pV(n+d)Z for H, B to F and Al to Cl, cc-pwCVnZ for the d block, and aug-cc-pwCVnZ less its highest diffuse shell for the heavier p block, with core potentials from Cu on. The d block's outer cores and the heavier p block's d shells are correlated, and other cores are frozen. On 14 small reactions of ours, the local approximation was 0.014 eV (0.6% of their mean size) from canonical CCSD(T) on average, and at most 0.04 eV (3%), and bound every complex a little too weakly.", "charges_and_bond_orders": "Charges, Wiberg's bond orders (both in intrinsic atomic orbitals) and frontier levels are ωB97M-V's in SMD. Atoms are numbered by their lines in that point's own structure, and angles are in degrees.", "free_energies": "A free energy adds to each method's energy the zero-point and thermal terms of a rigid rotor and harmonic oscillator, with Grimme's free-rotor entropy for soft modes, at 1 mol/L. Each state is the lowest arrangement that was found for it, with no symmetry number or entropy of conformers, so values are for one bond. Changes of conformer and of hydrogen bonds, the moves of protons away from an intermediate's centre or within the reactants' and products' complexes, and a metal's uptake of water are all taken to be fast.", "barriers_and_rates": "The barrier is the largest rise in free energy along the path, from the separate reactants, their complex, or any intermediate that is reached before that rise's top. B3LYP-D4, with estimated thermal terms, judges which minima off the path are so reached. But where such a minimum seemed deep enough to raise the barrier, and its way in lay within about 30 kJ/mol of that top, ωB97M-V at 25 °C settles it for all methods. Every method's barrier is along the path that is lowest by ωB97M-V, which needn't be its own lowest. Rates are Eyring's, with no tunnelling or recrossing. The continuum is that of pure water at 25 °C at every temperature, which is a rough stand-in for a hot or concentrated bath, and its own entropy is counted in the energy. Bringing molecules together costs a gas's entropy here, so a barrier from the separate reactants probably grows too fast with temperature, by roughly 15 kJ/mol in 100 K, and these rates give no reliable activation energy."}, "known_errors": "These calculations missed their check against measurements, in every method. On 31 measured rates of molecules in water, ωB97M-V's barriers are 13 kJ/mol (17%) off on average, which is over a hundredfold in rate. It orders 49 of 53 clearly different pairs of molecules' rates rightly, but its differences are about as far off as the measured ones are large. Against 19 etch rates of Si, Ge and their compounds, each taken as one site's barrier, it's 27 kJ/mol (30%) off, and orders only 16 of 21 clear pairs rightly, so it doesn't predict selectivities. Its 22 activation energies are 30 kJ/mol (51%) too low on average. No molecule tested an oxidation, fluoride's attack on Si, or any bond of Si or Ge but Si–O, and nothing tested HfO₂, ZrO₂, a low-k film or any III–V compound but AlN. For metals, ωB97M-V's barriers are 15 kJ/mol (29%) too low on average for eight exchanges on dissolved Al and Ga. Against nine etch rates of metals' oxides they are 44 (54%) too low, and order only 8 of 14 clear pairs rightly. Water's own path also runs in such a bath, so a barrier above water's doesn't mean that this etchant slows the step. In our own tests, three new searches in place of the one, with an earlier and less thorough way of following them up, moved 102 barriers by 4 kJ/mol (6%) on average, 13 of them by over 10, and by at most 26. Converging and vibrating the structures again in a triple-zeta basis on every atom moved 21 smaller cases' barriers by 1.2 kJ/mol (1.4%) on average, and by at most 4. The forces leave out the grid's response. Adding it, on a finer grid, moved 34 structures' free energies by 0.3 kJ/mol on average (0.4% of a typical barrier), and by at most 3.", "separate_reactants": {"about": "The zero of every level is the cluster alone at 1 mol/L, and the etchant together with its waters at 1 mol/L, each in the continuum. Its metal has taken up no more water there, so the other levels include any that it then binds.", "cluster": {"centre": "Sn6", "centre's_charge": 2.27, "centre's_neighbours": [{"atoms": "Sn6–O5", "group": "O(Si), which leaves", "length_ang": 1.927, "bond_order": 0.73, "charge": -1.01, "hydrogen_bonds_accepted": 0}, {"atoms": "Sn6–F7", "group": "F", "length_ang": 1.927, "bond_order": 0.61, "charge": -0.6, "hydrogen_bonds_accepted": 0, "angle_from_the_leaving_atom": 110}, {"atoms": "Sn6–F8", "group": "F", "length_ang": 1.931, "bond_order": 0.6, "charge": -0.6, "hydrogen_bonds_accepted": 0, "angle_from_the_leaving_atom": 113}, {"atoms": "Sn6–F9", "group": "F", "length_ang": 1.93, "bond_order": 0.6, "charge": -0.6, "hydrogen_bonds_accepted": 0, "angle_from_the_leaving_atom": 115}], "highest_filled_eV": -11.766, "lowest_empty_eV": -1.07}, "etchant_with_its_waters": {"molecules": "H₃O⁺ + 3 H₂O", "highest_filled_eV": -12.24, "imaginary_modes_counted_as_real_per_cm": ["30i"]}}, "mechanism": "hydrolysis, in which the metal's uptake of water isn't counted as a step of its own", "lowest_path_found": [{"point": "the reactants' complex", "molecules": "SiSnH₇O₆F₃ + H₃O⁺ + H₂O", "free_energy_at_25_C_kJ_per_mol": {"ωB97M-V": -85.7, "PBE0-D3(BJ)": -77.1, "r²SCAN-D4": -93.5, "LC-ωPBE-D3(BJ)": -79.8, "ωB97M-V in C-PCM": -83.4}, "energy_without_thermal_terms_by_ωB97M-V_kJ_per_mol": -173.9, "centre": "Sn6", "centre's_charge": 2.11, "centre's_neighbours": [{"atoms": "Sn6–O5", "group": "O(Si), which leaves", "length_ang": 2.0, "bond_order": 0.55, "charge": -1.04, "hydrogen_bonds_accepted": 0}, {"atoms": "Sn6–F7", "group": "F", "length_ang": 1.974, "bond_order": 0.52, "charge": -0.65, "hydrogen_bonds_accepted": 0, "angle_from_the_leaving_atom": 178}, {"atoms": "Sn6–F8", "group": "F", "length_ang": 2.03, "bond_order": 0.42, "charge": -0.62, "hydrogen_bonds_accepted": 1, "angle_from_the_leaving_atom": 91}, {"atoms": "Sn6–F9", "group": "F", "length_ang": 1.977, "bond_order": 0.5, "charge": -0.66, "hydrogen_bonds_accepted": 0, "angle_from_the_leaving_atom": 92}, {"atoms": "Sn6–O10", "group": "OH₂", "length_ang": 2.135, "bond_order": 0.39, "charge": -0.7, "hydrogen_bonds_accepted": 0, "angle_from_the_leaving_atom": 89}, {"atoms": "Sn6–O13", "group": "OH₂", "length_ang": 2.167, "bond_order": 0.37, "charge": -0.7, "hydrogen_bonds_accepted": 0, "angle_from_the_leaving_atom": 90}]}, {"point": "saddle 1", "what": "Between the two ends of its descents, Sn6–O5 breaks.", "unstable_mode_per_cm": "63i", "that_mode_mostly_changes": ["O5–Sn6"], "free_energy_at_25_C_kJ_per_mol": {"ωB97M-V": -39.0, "PBE0-D3(BJ)": -18.7, "r²SCAN-D4": -42.8, "LC-ωPBE-D3(BJ)": -24.1, "ωB97M-V in C-PCM": -41.8}, "energy_without_thermal_terms_by_ωB97M-V_kJ_per_mol": -124.3, "centre": "Sn6", "centre's_charge": 2.11, "centre's_neighbours": [{"atoms": "Sn6–O5", "group": "OH(Si), which leaves", "length_ang": 2.659, "bond_order": 0.13, "charge": -0.88, "hydrogen_bonds_accepted": 0}, {"atoms": "Sn6–F7", "group": "F", "length_ang": 1.966, "bond_order": 0.54, "charge": -0.64, "hydrogen_bonds_accepted": 0, "angle_from_the_leaving_atom": 105}, {"atoms": "Sn6–F8", "group": "F", "length_ang": 1.979, "bond_order": 0.51, "charge": -0.64, "hydrogen_bonds_accepted": 0, "angle_from_the_leaving_atom": 66}, {"atoms": "Sn6–F9", "group": "F", "length_ang": 1.991, "bond_order": 0.48, "charge": -0.63, "hydrogen_bonds_accepted": 1, "angle_from_the_leaving_atom": 67}, {"atoms": "Sn6–O10", "group": "OH₂", "length_ang": 2.112, "bond_order": 0.43, "charge": -0.7, "hydrogen_bonds_accepted": 0, "angle_from_the_leaving_atom": 78}, {"atoms": "Sn6–O11", "group": "OH₂", "length_ang": 2.205, "bond_order": 0.34, "charge": -0.7, "hydrogen_bonds_accepted": 0, "angle_from_the_leaving_atom": 143}, {"atoms": "Sn6–O12", "group": "OH₂", "length_ang": 2.214, "bond_order": 0.33, "charge": -0.69, "hydrogen_bonds_accepted": 0, "angle_from_the_leaving_atom": 138}]}, {"point": "the products' complex", "molecules": "SnH₆O₃F₃⁺ + SiH₄O₄ + H₂O", "free_energy_at_25_C_kJ_per_mol": {"ωB97M-V": -81.0, "PBE0-D3(BJ)": -71.1, "r²SCAN-D4": -86.8, "LC-ωPBE-D3(BJ)": -73.5, "ωB97M-V in C-PCM": -72.9}, "energy_without_thermal_terms_by_ωB97M-V_kJ_per_mol": -168.4, "centre": "Sn6", "centre's_charge": 2.14, "centre's_neighbours": [{"atoms": "Sn6–O5", "group": "OH(Si), which leaves", "length_ang": 4.055, "bond_order": 0, "charge": -0.87, "hydrogen_bonds_accepted": 1}, {"atoms": "Sn6–F7", "group": "F", "length_ang": 1.964, "bond_order": 0.53, "charge": -0.64, "hydrogen_bonds_accepted": 0}, {"atoms": "Sn6–F8", "group": "F", "length_ang": 1.965, "bond_order": 0.52, "charge": -0.65, "hydrogen_bonds_accepted": 0}, {"atoms": "Sn6–F9", "group": "F", "length_ang": 1.988, "bond_order": 0.48, "charge": -0.63, "hydrogen_bonds_accepted": 1}, {"atoms": "Sn6–O10", "group": "OH₂", "length_ang": 2.129, "bond_order": 0.41, "charge": -0.71, "hydrogen_bonds_accepted": 0}, {"atoms": "Sn6–O11", "group": "OH₂", "length_ang": 2.14, "bond_order": 0.4, "charge": -0.7, "hydrogen_bonds_accepted": 0}, {"atoms": "Sn6–O12", "group": "OH₂", "length_ang": 2.131, "bond_order": 0.4, "charge": -0.69, "hydrogen_bonds_accepted": 0}]}], "barrier": {"at_25_C_kJ_per_mol": {"ωB97M-V": 46.7, "PBE0-D3(BJ)": 58.4, "r²SCAN-D4": 50.6, "LC-ωPBE-D3(BJ)": 55.7, "ωB97M-V in C-PCM": 41.6}, "range_over_the_methods_kJ_per_mol": 16.8, "that_range_as_percent_of_ωB97M-V's_barrier": 36, "by_ωB97M-V_it_runs": "from the reactants' complex to saddle 1", "its_parts_by_ωB97M-V_kJ_per_mol": {"energy_in_a_vacuum": 36.5, "the_continuum": 13.1, "zero_point_energy": -2.8, "thermal_enthalpy": 0.5, "minus_T_times_entropy": -0.5}, "the_same_rise_by_the_structures'_B3LYP-D4_kJ_per_mol": 65.2}, "rates": [{"celsius": 25, "barrier_by_ωB97M-V_kJ_per_mol": 46.7, "log10_of_the_rate_per_second_with_1_mol_per_L_of_etchant": {"ωB97M-V": 4.6, "PBE0-D3(BJ)": 2.6, "r²SCAN-D4": 3.9, "LC-ωPBE-D3(BJ)": 3.0, "ωB97M-V in C-PCM": 5.5}}, {"celsius": 80, "barrier_by_ωB97M-V_kJ_per_mol": 46.6, "log10_of_the_rate_per_second_with_1_mol_per_L_of_etchant": {"ωB97M-V": 6.0, "PBE0-D3(BJ)": 4.2, "r²SCAN-D4": 5.4, "LC-ωPBE-D3(BJ)": 4.6, "ωB97M-V in C-PCM": 6.7}}, {"celsius": 160, "barrier_by_ωB97M-V_kJ_per_mol": 46.6, "log10_of_the_rate_per_second_with_1_mol_per_L_of_etchant": {"ωB97M-V": 7.3, "PBE0-D3(BJ)": 5.9, "r²SCAN-D4": 6.9, "LC-ωPBE-D3(BJ)": 6.3, "ωB97M-V in C-PCM": 8.0}}], "net_reaction": {"about": "That bond's reaction with the neutral reagent, between separate molecules in the continuum with no explicit water, each at 1 mol/L but for water, which is pure. Against eight measured equilibria, ωB97M-V's net reactions are 28 kJ/mol (109%) too favourable for the four in which HF replaces a borate's OH, and 6 (47%) off on average for the rest.", "smiles": "O + O[Si](O)(O)[O][Sn]([F])([F])[F] >> O[Si](O)(O)O + [OH][Sn]([F])([F])[F]", "free_energy_at_25_C_kJ_per_mol": {"ωB97M-V": -13.4, "PBE0-D3(BJ)": -14.0, "r²SCAN-D4": -15.1, "LC-ωPBE-D3(BJ)": -10.8, "CCSD(T)": -11.9, "ωB97M-V in C-PCM": -7.7}, "energy_without_thermal_terms_by_ωB97M-V_kJ_per_mol": 8.1}, "starts_in_the_search": 11902, "series": ["MF₃–OSi(OH)₃, in which what changes is the element M", "SnF₃–OSi(OH)₃ with each etchant"], "structures_ang": {"the separate cluster": ["O 0.607 0.539 -1.526", "Si -0.114 1.095 -0.174", "O 0.739 2.201 0.667", "O -1.532 1.784 -0.575", "O -0.322 -0.248 0.753", "Sn -0.023 -2.138 0.524", "F -0.833 -3.117 1.972", "F 1.844 -2.628 0.525", "F -0.765 -2.884 -1.095", "H 0.845 1.141 -2.247", "H 1.567 1.939 1.098", "H -2.012 2.315 0.078"], "the reactants' complex": ["O -1.149 1.761 1.184", "Si 0.201 0.988 1.738", "O 1.156 2.155 2.351", "O -0.160 -0.162 2.865", "O 0.809 0.187 0.490", "Sn 0.769 -1.651 -0.296", "F 0.662 -3.464 -1.069", "F -1.221 -1.493 -0.665", "F 2.699 -1.919 0.037", "O 1.197 -0.802 -2.208", "O -1.995 0.903 -1.121", "O -0.042 1.480 -2.730", "O 0.317 -2.472 1.657", "H -1.625 2.411 1.723", "H 1.955 1.911 2.844", "H -0.475 0.060 3.754", "H 0.481 2.253 -2.455", "H 0.742 0.066 -2.442", "H 1.117 -1.394 -2.977", "H -1.758 1.334 -0.234", "H -1.814 -0.079 -0.990", "H -1.290 1.211 -1.788", "H -0.267 1.631 -3.664", "H 0.055 -1.751 2.299", "H -0.365 -3.167 1.696"], "saddle 1": ["O -1.410 -1.195 -1.711", "Si -0.685 -0.220 -2.827", "O 0.716 -0.807 -3.398", "O -1.606 0.014 -4.143", "O -0.399 1.146 -1.953", "Sn 0.722 1.080 0.457", "F 2.284 2.269 0.343", "F -0.484 2.621 0.162", "F 1.588 -0.162 -0.835", "O -0.924 -0.220 0.697", "O 1.858 -0.205 1.842", "O 0.227 1.721 2.517", "O -0.127 -1.796 2.675", "H -1.591 -2.130 -1.896", "H 1.438 -0.812 -2.746", "H -2.564 0.136 -4.059", "H -1.066 1.849 -1.896", "H -1.182 -0.702 -0.146", "H -0.785 -0.902 1.421", "H 2.564 -0.702 1.390", "H 1.278 -0.883 2.292", "H -0.204 2.595 2.556", "H 0.953 1.733 3.166", "H -0.527 -1.674 3.553", "H -0.073 -2.756 2.540"], "the products' complex": ["O -1.820 -0.592 -1.090", "Si -1.095 -0.211 -2.521", "O 0.334 -0.958 -2.715", "O -1.953 -0.630 -3.831", "O -0.922 1.419 -2.319", "Sn 1.190 1.053 1.123", "F 2.905 2.009 1.048", "F 0.596 2.069 2.697", "F 1.665 0.010 -0.501", "O -0.635 -0.036 1.251", "O 2.048 -0.426 2.409", "O 0.208 2.444 -0.158", "O 0.115 -2.181 2.664", "H -2.177 -1.488 -0.974", "H 0.986 -0.766 -2.010", "H -2.857 -0.300 -3.952", "H -0.588 1.944 -3.065", "H -1.102 -0.231 0.387", "H -0.552 -0.898 1.750", "H 2.925 -0.768 2.155", "H 1.449 -1.215 2.596", "H -0.394 3.077 0.275", "H -0.261 2.087 -0.976", "H -0.254 -2.372 3.543", "H 0.188 -3.039 2.213"]}, "run_times": ["search by a learned potential (OrbMol-v2) plus a model of solvation (25 atoms): 559 s on 32 vCPUs (Intel Xeon).", "convergence of saddles, with the descents to their ends, by B3LYP-D4 in C-PCM water, in PySCF (25 atoms): 632 s on 8 vCPUs (AMD EPYC).", "relaxation of the lowest candidates by B3LYP-D4 in C-PCM water, in PySCF, 4 runs (12 to 25 atoms): 107 to 834 s each on 8 vCPUs (AMD EPYC, Intel Xeon).", "search by a learned potential (OrbMol-v2) plus a model of solvation, 5 runs (12 to 25 atoms): 112 to 683 s each on 16 vCPUs (AMD EPYC, Intel Xeon).", "vibrations by B3LYP-D4 in C-PCM water, in PySCF, 4 runs (12 to 25 atoms): 131 to 1,145 s each on 16 vCPUs (AMD EPYC, Intel Xeon).", "def2-TZVPD single points in PySCF, in four functionals in SMD water, and in ωB97M-V also in C-PCM and a vacuum, 3 runs (25 atoms): 595 to 637 s each on 8 vCPUs (AMD EPYC, Intel Xeon).", "relaxation of the lowest candidates by B3LYP-D4 in C-PCM water, in PySCF, 4 runs (3 to 13 atoms): 17 to 107 s each on 4 vCPUs (AMD EPYC).", "vibrations by B3LYP-D4 in C-PCM water, in PySCF, 4 runs (3 to 13 atoms): 7 to 149 s each on 4 vCPUs (AMD EPYC, Intel Xeon).", "search by a learned potential (OrbMol-v2) plus a model of solvation, 3 runs (3 to 9 atoms): 10 to 208 s each on 4 vCPUs (AMD EPYC).", "def2-TZVPD single points in PySCF, in four functionals in SMD water, and in ωB97M-V also in C-PCM and a vacuum, 5 runs (3 to 13 atoms): 18 to 250 s each on 4 vCPUs (AMD EPYC, Intel Xeon)."]}